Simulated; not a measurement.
{"formula": "RbNp(SO4)2", "space_group": "P2_1/c", "property": "orbital make-up of the electronic states", "method": {"name": "r²SCAN+U (U = 1 eV on Np), with Löwdin's projections of the states", "program": "dft", "known_error": "We haven't tested it with a U on an f shell, and without a U another choice of orbitals often changes a share by 10 to 60% of itself, and typically moves a centre by 0.1 eV, or by 0.3 for an early metal's d and 0.7 for a metal's p."}, "notes": ["The DFT code projects the states on free atoms' orbitals, made orthogonal by Löwdin's method, and our own script averages over energy, so counts and shares are approximate.", "A shell's centre is the mean energy of the middle 80% of its filled states, over all its element's atoms, and its marks are the means around their 10% and 90% points. Its count includes its share of the bonds, so a formally empty shell has one too.", "What a shell has below the lowest energy that is counted, as in the 2s bands of N, O and F, is left out, so its count can be short.", "Energies are from the valence-band top, and states are counted down to −12 eV, or −17 for Rb 4p. A shell may have gaps between its marks, so its centre is a mean and needn't be a level. Weight in a distant band can pull a mark far out, and the centre too.", "The U lowers the filled states of the shell that it acts on and raises the empty ones, so these figures depend on its size.", "In reality the 5f states of Np are much changed by spin–orbit coupling and by correlation, which are left out, so their figures are only a rough guide.", "The shares of the highest filled and the lowest empty state are means over any states that are degenerate with them. Those within 0.3 eV can differ, since a flatter band nearby can outweigh that state.", "The rest of the states lies in shells that aren't named, such as most elements' outer s, or in no orbital, as between the atoms. Most metals' empty p shells aren't projected on, so their neighbours' counts and shares take in part of that weight.", "The d shell of Np is wide enough to take in part of the neighbours' states, so its weight in the filled states can be too high.", "These states are calculated without spin–orbit coupling, which would split Rb 4p.", "The remaining notes are on the crystal's structure and ground state.", "The ground state's moments on neptunium are the spins alone, without the orbital moments that spin–orbit coupling brings. The real moments on neptunium, and their order, may be quite different, or they may vanish.", "With spin–orbit coupling a gap in r²SCAN+U is usually too narrow, so it needn't be nearer the real one than the gap without.", "r²SCAN+U can choose the wrong magnetic order, or give one to a crystal that really has none."], "caution": "The crystal's structure or ground state is in some doubt; see the notes after the results.", "structure": {"cell": {"a": 9.222, "b": 5.399, "c": 15.277, "beta": 114.15}, "sites": [["Rb", "4e", 0.2352, 0.2356, 0.3787], ["Np", "4e", 0.2704, 0.6868, 0.1346], ["S", "4e", 0.0334, 0.24, 0.1012], ["S", "4e", 0.4941, 0.2264, 0.1423], ["O", "4e", 0.0681, 0.0612, 0.674], ["O", "4e", 0.0877, 0.502, 0.6491], ["O", "4e", 0.1227, 0.1946, 0.5425], ["O", "4e", 0.1387, 0.7245, 0.4594], ["O", "4e", 0.3306, 0.71, 0.3093], ["O", "4e", 0.4278, 0.5016, 0.5877], ["O", "4e", 0.4332, 0.2373, 0.7189], ["O", "4e", 0.4468, 0.0544, 0.5788]], "relaxed_in": "r²SCAN+U (U = 1 eV on Np)", "starting_structure": "a measured one from the Crystallography Open Database"}, "values": {"filled_shells": {"Rb 4p": {"electrons_per_atom": 6.0, "centre_eV": -10.15, "lower_mark_eV": -10.4, "upper_mark_eV": -9.8}, "Np 6d": {"electrons_per_atom": 1.1, "centre_eV": -6.17, "lower_mark_eV": -9.6, "upper_mark_eV": -3.1}, "Np 5f": {"electrons_per_atom": 4.2, "centre_eV": -0.12, "lower_mark_eV": -1.6, "upper_mark_eV": 0.0}, "S 3p": {"electrons_per_atom": 1.2, "centre_eV": -8.31, "lower_mark_eV": -8.7, "upper_mark_eV": -7.0}, "O 2p": {"electrons_per_atom": 4.8, "centre_eV": -5.04, "lower_mark_eV": -8.8, "upper_mark_eV": -2.8}}, "shares_within_0.3_eV_of_the_valence_band_top_percent": {"Np 5f": 96, "O 2p": 4}, "shares_within_0.3_eV_of_the_conduction_band_bottom_percent": {"Np 5f": 93, "Np 6d": 3, "O 2p": 2, "S 3p": 1, "the rest": 2}, "shares_of_the_highest_filled_state_percent": {"Np 5f": 93, "O 2p": 6}, "shares_of_the_lowest_empty_state_percent": {"Np 5f": 97, "Np 6d": 1, "O 2p": 1, "the rest": 1}, "other_spins_edge_below_the_valence_band_top_eV": 2.4, "other_spins_edge_above_the_conduction_band_bottom_eV": 0.83, "top_and_bottom_have_opposite_spins": false}, "ground_state": {"method": "r²SCAN+U", "program": "dft", "energy_above_hull_meV_per_atom": 0, "magnetic_order": "ferromagnetic", "kind_of_order_is_decided_in_this_method": false}, "notes_on_the_results": {"notes": ["The highest energy at which Rb 4p holds most of the states is −9.92 eV, and the next band begins 1.00 eV above that.", "The remaining notes are on the crystal's structure and ground state.", "The magnetic order is undecided, since the lowest states are too close to rank with confidence.", "The electrons with a U may settle in several states, and this is the lowest that a search found in this cell.", "The ground state's band edges weren't searched for again with spin–orbit coupling, so its gap with that may be too wide."]}, "run_times": {"this_property": ["r²SCAN+U single point with density of states (48 atoms, 45 k-points, 264-point k-mesh for the density of states, spin-polarised): 6.0 min on 16 vCPUs (AMD EPYC)."]}}